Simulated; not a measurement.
{"formula": "NaInTe2", "space_group": "I4/mcm", "property": "formation and cohesive energy", "units": {"formation energy": "eV per atom", "cohesive energy": "eV per atom"}, "notes": ["The measured volume is a single paper's, mostly at room temperature, and other papers' can differ from it by 1 or 2%.", "These energies are for 0 K, without zero-point motion, and without spin–orbit coupling unless their method names it.", "The starting structure is a measured one from the Crystallography Open Database, with 8 atoms in the primitive cell.", "A method without structure_from relaxed the crystal itself. Its time sums all of its runs on this crystal, with any search of magnetic orders. A method with structure_from starts from that ground state, whose runs its time leaves out, and so does one with relaxed_again_from, which then relaxes the crystal by its own method. Runs on elements and free atoms, which many crystals share, are mostly left out too. Machines differ, so like runs' times can differ severalfold. K-points are counted before symmetry."], "calculated": {"the local density approximation": [{"method": "LDA", "program": "our DFT code", "notes": ["Its PAW files were made for PBE, and in tests two programs' LDA formation energies typically differed by 0.01 eV per atom, and by 0.02 in oxides."], "values": {"formation energy": -0.557}, "volume_above_measured_percent": -8.3, "vCPU_hours": 0.034, "longest_run": "Our DFT code, LDA single point (8 atoms, 45 k-points, spin-polarised): 7 s on 4 vCPUs (AMD EPYC)"}], "GGAs": [{"method": "AM05", "program": "VASP 6.6.1", "values": {"formation energy": -0.558}, "volume_above_measured_percent": -2.0}, {"method": "BLYP", "program": "our DFT code", "values": {"formation energy": -0.617}, "volume_above_measured_percent": 13.4, "vCPU_hours": 0.041, "longest_run": "Our DFT code, BLYP relaxation (8 atoms, 72 k-points, 6 steps): 9 s on 4 vCPUs (AMD EPYC)"}, {"method": "PBE", "program": "VASP 6.6.1", "values": {"formation energy": -0.577}, "volume_above_measured_percent": 2.2}, {"method": "PBE", "program": "our DFT code", "values": {"formation energy": -0.579}, "volume_above_measured_percent": 2.2, "vCPU_hours": 0.04, "longest_run": "Our DFT code, PBE relaxation (8 atoms, 72 k-points, 5 steps): 9 s on 4 vCPUs (AMD EPYC)"}, {"method": "PBEsol", "program": "our DFT code", "values": {"formation energy": -0.559}, "volume_above_measured_percent": -4.6, "vCPU_hours": 0.042, "longest_run": "Our DFT code, PBEsol relaxation (8 atoms, 72 k-points, 7 steps): 8 s on 4 vCPUs (AMD EPYC)"}, {"method": "PBEsol", "program": "VASP 6.6.1", "values": {"formation energy": -0.557}, "volume_above_measured_percent": -4.3}, {"method": "revPBE", "program": "our DFT code", "values": {"formation energy": -0.595}, "volume_above_measured_percent": 7.4, "vCPU_hours": 0.043, "longest_run": "Our DFT code, revPBE relaxation (8 atoms, 144 k-points, 4 steps): 10 s on 4 vCPUs (AMD EPYC)"}, {"method": "RPBE", "program": "our DFT code", "values": {"formation energy": -0.584}, "volume_above_measured_percent": 8.8, "vCPU_hours": 0.044, "longest_run": "Our DFT code, RPBE relaxation (8 atoms, 144 k-points, 4 steps): 10 s on 4 vCPUs (AMD EPYC)"}], "GGAs with dispersion forces": [{"method": "BEEF-vdW", "program": "VASP 6.6.1", "values": {"formation energy": -0.579}, "volume_above_measured_percent": 4.0}, {"method": "optB86b-vdW", "program": "VASP 6.6.1", "values": {"formation energy": -0.576}, "volume_above_measured_percent": -2.4}, {"method": "optB88-vdW", "program": "VASP 6.6.1", "values": {"formation energy": -0.596}, "volume_above_measured_percent": -0.1}, {"method": "PBE+D3", "program": "our DFT code", "values": {"formation energy": -0.572}, "volume_above_measured_percent": -5.6, "vCPU_hours": 0.043, "longest_run": "Our DFT code, PBE+D3 relaxation (8 atoms, 72 k-points, 6 steps): 9 s on 4 vCPUs (AMD EPYC)"}, {"method": "rev-vdW-DF2", "program": "VASP 6.6.1", "values": {"formation energy": -0.565}, "volume_above_measured_percent": -1.8}, {"method": "revPBE+D3", "program": "our DFT code", "values": {"formation energy": -0.58}, "volume_above_measured_percent": -7.7, "vCPU_hours": 0.038, "longest_run": "Our DFT code, revPBE+D3 single point (8 atoms, 32 k-points, spin-polarised): 8 s on 4 vCPUs (AMD EPYC)"}, {"method": "rVV10", "program": "VASP 6.6.1", "values": {"formation energy": -0.555}, "volume_above_measured_percent": 2.0}, {"method": "vdW-DF-cx", "program": "VASP 6.6.1", "values": {"formation energy": -0.57}, "volume_above_measured_percent": -3.7}, {"method": "vdW-DF2", "program": "VASP 6.6.1", "values": {"formation energy": -0.582}, "volume_above_measured_percent": 11.9}, {"method": "vdW-DF3-opt2", "program": "VASP 6.6.1", "values": {"formation energy": -0.559}, "volume_above_measured_percent": -2.8}], "meta-GGAs": [{"method": "LAK", "program": "VASP 6.6.1", "values": {"formation energy": -0.707}, "volume_above_measured_percent": 8.0}, {"method": "MS2", "program": "VASP 6.6.1", "values": {"formation energy": -0.616}, "volume_above_measured_percent": -3.3}, {"method": "revTPSS", "program": "VASP 6.6.1", "notes": ["In our tests this functional took one or more elements, which it isn't run on, to energies that seem too low by over 0.1 eV per atom. A compound could do the same."], "values": {"formation energy": -0.624}, "volume_above_measured_percent": -2.7}, {"method": "r²SCAN", "program": "our DFT code", "values": {"formation energy": -0.746, "cohesive energy": 2.75}, "volume_above_measured_percent": 0.9, "vCPU_hours": 0.064, "longest_run": "Our DFT code, r²SCAN relaxation (8 atoms, 32 k-points, 6 steps): 9 s on 4 vCPUs (AMD EPYC)"}, {"method": "r²SCAN", "program": "VASP 6.6.1", "values": {"formation energy": -0.747, "cohesive energy": 2.75}, "volume_above_measured_percent": 0.7}, {"method": "r²SCAN", "program": "ABINIT 10.8.3", "values": {"formation energy": -0.745}, "volume_above_measured_percent": 1.0}, {"method": "r²SCAN+D3", "program": "our DFT code", "values": {"formation energy": -0.745}, "volume_above_measured_percent": -2.6, "vCPU_hours": 0.047, "longest_run": "Our DFT code, r²SCAN+D3 relaxation (8 atoms, 192 k-points, 4 steps): 10 s on 4 vCPUs (AMD EPYC)"}, {"method": "r²SCAN+D4", "program": "our DFT code", "values": {"formation energy": -0.734}, "volume_above_measured_percent": -1.1, "vCPU_hours": 0.043, "longest_run": "Our DFT code, r²SCAN+D4 relaxation (8 atoms, 192 k-points, 4 steps): 10 s on 4 vCPUs (AMD EPYC)"}, {"method": "r²SCAN+rVV10", "program": "our DFT code", "values": {"formation energy": -0.729, "cohesive energy": 2.93}, "volume_above_measured_percent": -2.2, "vCPU_hours": 0.069, "longest_run": "Our DFT code, r²SCAN+rVV10 relaxation (8 atoms, 192 k-points, 4 steps): 15 s on 4 vCPUs (AMD EPYC 9R45)"}, {"method": "SCAN", "program": "VASP 6.6.1", "values": {"formation energy": -0.675}, "volume_above_measured_percent": -0.7}, {"method": "r²SCAN+rVV10, corrected for spin–orbit coupling", "program": "our DFT code", "structure_from": "r²SCAN+rVV10", "spin_orbit_shift_from": {"formation energy": "r²SCAN+rVV10+SOC in our DFT code"}, "values": {"formation energy": -0.725}, "vCPU_hours": 0.017, "longest_run": "Our DFT code, r²SCAN+rVV10+SOC single point with band energies (8 atoms, 45 k-points, bands at 10 k-points): 15 s on 4 vCPUs (Intel Xeon 6975P-C)"}, {"method": "r²SCAN, corrected for spin–orbit coupling", "program": "our DFT code", "structure_from": "r²SCAN", "spin_orbit_shift_from": {"formation energy": "r²SCAN+SOC in our DFT code"}, "values": {"formation energy": -0.741}, "vCPU_hours": 0.013, "longest_run": "Our DFT code, r²SCAN+SOC single point with band energies (8 atoms, 3×3×3 k-mesh, bands at 10 k-points): 12 s on 4 vCPUs (AMD EPYC)"}], "hybrid functionals": [{"method": "B3LYP", "program": "our DFT code", "values": {"formation energy": -0.727}, "volume_above_measured_percent": 9.5, "vCPU_hours": 0.75, "longest_run": "Our DFT code, B3LYP single point with band energies (8 atoms, 4×4×4 k-mesh, bands at 4 k-points): 72 s on 16 vCPUs (Intel Xeon)"}, {"method": "HSE06", "program": "our DFT code", "values": {"formation energy": -0.706}, "volume_above_measured_percent": 0.2, "vCPU_hours": 0.47, "longest_run": "Our DFT code, HSE06 single point with band energies (8 atoms, 3×3×3 k-mesh, bands at 2 k-points): 45 s on 16 vCPUs (Intel Xeon)"}, {"method": "HSE06", "program": "VASP 6.6.1", "values": {"formation energy": -0.711}, "volume_above_measured_percent": -0.2}, {"method": "HSE06+D3", "program": "our DFT code", "values": {"formation energy": -0.706}, "volume_above_measured_percent": -9.6, "vCPU_hours": 0.44, "longest_run": "Our DFT code, HSE06+D3 relaxation (8 atoms, 32 k-points, 6 steps): 49 s on 16 vCPUs (Intel Xeon)"}, {"method": "HSEsol", "program": "our DFT code", "values": {"formation energy": -0.7}, "volume_above_measured_percent": -4.0, "vCPU_hours": 1.1, "longest_run": "Our DFT code, HSEsol relaxation (8 atoms, 3×3×3 k-mesh, 6 steps): 2.6 min on 16 vCPUs (AMD EPYC)"}, {"method": "PBE0", "program": "our DFT code", "values": {"formation energy": -0.728}, "volume_above_measured_percent": 0.1, "vCPU_hours": 0.37, "longest_run": "Our DFT code, PBE0 single point with band energies (8 atoms, 4×4×4 k-mesh, bands at 6 k-points): 42 s on 16 vCPUs (Intel Xeon)"}, {"method": "r²SCAN0", "program": "our DFT code", "values": {"formation energy": -0.832}, "volume_above_measured_percent": -0.1, "vCPU_hours": 0.34, "longest_run": "Our DFT code, r²SCAN0 single point with band energies (8 atoms, 4×4×4 k-mesh, bands at 6 k-points): 42 s on 16 vCPUs (AMD EPYC)"}, {"method": "r²SCANh", "program": "our DFT code", "values": {"formation energy": -0.782}, "volume_above_measured_percent": 0.7, "vCPU_hours": 0.27, "longest_run": "Our DFT code, r²SCANh relaxation (8 atoms, 3×3×3 k-mesh, 4 steps): 26 s on 16 vCPUs (Intel Xeon)"}, {"method": "HSE06, corrected for spin–orbit coupling", "program": "our DFT code", "structure_from": "HSE06", "spin_orbit_shift_from": {"formation energy": "r²SCAN+SOC in our DFT code"}, "values": {"formation energy": -0.701}, "vCPU_hours": 0.48, "longest_run": "Our DFT code, HSE06+SOC single point with band energies (8 atoms, 3×3×3 k-mesh, bands at 2 k-points): 1.8 min on 16 vCPUs (Intel Xeon)"}]}, "without_a_value": [{"methods": ["r²SCAN-L in VASP"], "why": "Our set-up doesn't run it."}, {"methods": ["OFR2 in VASP"], "why": "Our set-up doesn't run it."}], "notes_on_the_results": {"notes_on_several_methods": [{"methods": ["PBE+D3", "revPBE+D3", "rVV10", "r²SCAN+D3", "r²SCAN+D4", "HSE06+D3"], "note": "Its formation energy is from bcc Na (space group Im-3m), fcc In (space group Fm-3m, not its usual form) and trigonal Te (space group P3_121)."}]}}